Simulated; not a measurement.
{"formula": "C5H11Cl2N3", "space_group": "P2_1", "property": "orbital make-up of the electronic states", "method": {"name": "r²SCAN+rVV10, with Löwdin's projections of the states", "program": "our DFT code", "known_error": "In our tests on 61 crystals, our DFT code and VASP agreed within 0.05 eV on a centre and 1 point on a share nine times in ten, but another choice of orbitals often changes a share by 10 to 60% of itself, and typically moves a centre by 0.1 eV, or by 0.3 for an early metal's d and 0.7 for a metal's p."}, "notes": ["Our DFT code projects the states on free atoms' orbitals, made orthogonal by Löwdin's method, and our own script averages over energy, so counts and shares are approximate.", "A shell's centre is the mean energy of the middle 80% of its filled states, over all its element's atoms, and its marks are the means around their 10% and 90% points. Its count includes its share of the bonds, so a formally empty shell has one too.", "Energies are from the valence-band top, and states are counted down to −12 eV. A shell may have gaps between its marks, so its centre is a mean and needn't be a level. Weight in a distant band can pull a mark far out, and the centre too.", "The shares of the highest filled and the lowest empty state are means over any states that are degenerate with them. Those within 0.3 eV can differ, since a flatter band nearby can outweigh that state.", "The rest of the states lies in shells that aren't named, such as most elements' outer s, or in no orbital, as between the atoms.", "The remaining notes are on the crystal's structure and ground state.", "In a crystal of molecules, the gap in r²SCAN+rVV10 was typically 35 to 45% narrower than by G₀W₀ in our tests."], "caution": "Some of these results are doubtful; see the notes after them.", "values": {"filled_shells": {"C 2p": {"electrons_per_atom": 2.8, "centre_eV": -5.08, "lower_mark_eV": -9.3, "upper_mark_eV": -0.8}, "H 1s": {"electrons_per_atom": 0.6, "centre_eV": -6.21, "lower_mark_eV": -10.3, "upper_mark_eV": -3.0}, "N 2p": {"electrons_per_atom": 3.7, "centre_eV": -6.55, "lower_mark_eV": -10.6, "upper_mark_eV": -2.1}, "Cl 3p": {"electrons_per_atom": 5.7, "centre_eV": -0.64, "lower_mark_eV": -1.0, "upper_mark_eV": -0.3}}, "shares_within_0.3_eV_of_the_valence_band_top_percent": {"C 2p": 57, "Cl 3p": 34, "N 2p": 4, "H 1s": 4, "the rest": 1}, "shares_within_0.3_eV_of_the_conduction_band_bottom_percent": {"C 2p": 54, "N 2p": 35, "H 1s": 2, "the rest": 8}, "shares_of_the_highest_filled_state_percent": {"C 2p": 59, "Cl 3p": 32, "N 2p": 5, "H 1s": 3, "the rest": 1}, "shares_of_the_lowest_empty_state_percent": {"C 2p": 55, "N 2p": 33, "H 1s": 2, "the rest": 10}}, "structure": {"cell": {"a": 4.422, "b": 12.422, "c": 7.469, "beta": 92.66}, "sites": [["C", "2a", 0.009, 0, 0.4834], ["C", "2a", -0.01, 0.4178, 0.8215], ["C", "2a", 0.0067, 0.8152, 0.9357], ["C", "2a", 0.0853, 0.0144, 0.2884], ["C", "2a", 0.1964, 0.3375, 0.8021], ["H", "2a", 0.0221, 0.5971, 0.2916], ["H", "2a", 0.0637, 0.7835, 0.807], ["H", "2a", 0.0442, 0.5824, 0.7695], ["H", "2a", 0.1305, 0.659, 0.4813], ["H", "2a", 0.1635, 0.9435, 0.5524], ["H", "2a", 0.2215, 0.4703, 0.5032], ["H", "2a", 0.2394, 0.1404, 0.5648], ["H", "2a", 0.2935, 0.9506, 0.961], ["H", "2a", 0.3243, 0.0353, 0.2782], ["H", "2a", 0.3244, 0.2077, 0.9745], ["H", "2a", 0.3428, 0.3188, 0.6943], ["N", "2a", 0.0295, 0.1055, 0.5762], ["N", "2a", 0.1342, 0.9007, 0.0153], ["N", "2a", 0.1943, 0.2759, 0.9551], ["Cl", "2a", 0.4152, 0.5744, 0.1115], ["Cl", "2a", 0.4709, 0.7515, 0.596]], "relaxed_in": "r²SCAN+rVV10", "starting_structure": "a measured one from the Crystallography Open Database"}, "ground_state": {"method": "r²SCAN+rVV10", "program": "our DFT code", "energy_above_hull_meV_per_atom": 139, "magnetic_order": "none"}, "notes_on_the_results": {"notes": ["What a shell has below the lowest energy that is counted, as in the 2s bands of N, O and F, is left out, so its count can be short. That limit may run through a band here, so the marks and centres of H 1s and N 2p may depend on it."]}, "run_times": {"this_property": ["Our DFT code, r²SCAN+rVV10 single point with density of states (42 atoms, 72 k-points, 520-point k-mesh for the density of states): 87 s on 16 vCPUs (AMD EPYC)."]}}